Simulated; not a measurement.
{"title": "Diffusion of Sb through W₂C, by W vacancies", "series": ["Guests in W₂C, on the W site", "Sb in conducting carbides, on a metal's site"], "method": "Plane-wave PAW DFT in our DFT code, in a neutral periodic cell of the ideal crystal, of fixed size, at 0 K, with no zero-point energy or spin–orbit coupling. The learned potentials PET-MAD-S 1.6 and PET-OMat-S 1.0 proposed starting structures, and give none of the values. r²SCAN relaxed them with quicker settings: a 2×2×2 k-mesh, a smearing of 0.2 eV, coarser grids, larger cores for a host's late metals, and plane waves that fade out around 390 eV. r²SCAN's energies are single points at those structures, on a 6×6×6 mesh (interpolated from a coarser one) with that cutoff at 390 eV and a search for lower electronic and magnetic states, and are extrapolated from a smearing of 0.1 eV to none. PBEsol, RPBE and optB86b-vdW gave single points on the coarse mesh, with spin only where r²SCAN has moments and with those structures stretched to each one's own lattice, and take r²SCAN's correction for the mesh.", "search": "As the barrier was high, each potential led a search of its own. In the one that is kept, the potential found 50 forms and tried 227 paths between them. Over both, r²SCAN made 70 relaxations, screened the saddles that could matter by single points, and made 77 climbing-image elastic bands, from bent starts. No saddle's vibrations were calculated. The search allows one vacancy, within 5.3 Å of the guest, and at most one host atom on a wrong site, so it leaves out clusters of vacancies. This is diffusion through the perfect lattice, while in a real film grain boundaries are often much faster.", "definitions": "The migration barrier is the highest saddle of the lowest path found on which the guest can travel without end, over the defect's lowest form. The pair has to travel as a whole, so the vacancy must also get round the guest, or leave it and come back. A binding energy is positive where the two attract. The activation energies are the highest saddle over the lone guest on its site, with and without the cost of making the vacancy, and hold at low temperature while few guests are paired. But where a vacancy costs less than the binding energy, most guests on these sites are paired in equilibrium, so the one with equilibrium vacancies counts from the pair, and equals the migration barrier. Clusters aren't allowed for. A guest that prefers another sort of site has to pay that difference too. A removed host atom goes to a reservoir at either of two limits. Each is where the host meets that pure element (body-centred cubic W; diamond) or, if that comes first, where the other element's vacancies cost nothing. Each method has its own limits, which are named as in r²SCAN. These are outer bounds, which ignore antisites, the host's other compounds and any that the guest would form. A relaxation volume is by how much the defect would swell the crystal at a fixed shape (which the bulk modulus also assumes), and directions are on the conventional cell's three axes.", "known_errors": "Against measurements, the main method's activation energies with equilibrium vacancies, taken at a pure element's chemical potential or midway between the two and not at these records' narrower limits, were 51% off on average (2.25 eV, and at worst 101% too high, for Mo in MoSi₂) for 10 cases in TiC, ZrC, NbC, NiAl, MoSi₂, TiSi₂, CoSi₂ and TiN, and 9 were too high. That misses our mark for the values. The other functionals erred alike. The cell's size and the search's limits explain a part. The rest, which wasn't tested, is probably that real samples are off stoichiometry, and diffuse by clusters of defects or along boundaries. So diffusion in a real film may be many decades faster. The barrier wasn't checked apart from the other terms. In tests, a final mesh 1.6 times as dense moved 9 barriers by 0.01 eV on average (0.4% of their size, and 0.03 eV at most), and 21 vacancies' formation energies by 0.03 eV on average (1.4% of their size, and 0.13 eV at most). Cells of twice the size moved 14 barriers by 0.09 eV on average (3.0% of their size, and 0.39 eV at most), and 12 vacancies' formation energies by 0.07 eV on average (2.3% of their size, and 0.29 eV at most). VASP in our DFT code's place moved 7 barriers by 0.01 eV on average (0.3% of their size, and 0.02 eV at most), and 4 vacancies' formation energies by 0.01 eV on average (0.3% of their size, and 0.02 eV at most). The search can miss a lower path or form. Of 53 routes that a test searched again, twice as hard and with other potentials, 4 ended with a saddle or a resting form over 0.1 eV lower, and 2 with one that much higher, by up to 23% of the barrier. Binding energies are less sure in proportion. The denser mesh moved 7 of them by 0.03 eV on average (9% of their size, and 0.06 eV at most), and the larger cells moved 10 by 0.04 eV (10%, and 0.14 eV at most).", "doubts": ["Some of these results are doubtful; see the notes after them."], "host": {"name": "W₂C", "structure": "ε-Fe₂N type, a hexagonal metal with half its octahedral holes filled", "space_group": "P-31m (162)", "r²SCAN lattice constants, Å": [5.226, 5.226, 4.745], "r²SCAN bulk modulus, GPa": 352, "supercell": "108 sites, at least 11.48 Å from their images", "formation energy, eV per atom": {"r²SCAN": -0.03, "PBEsol": -0.08, "RPBE": -0.05, "optB86b-vdW": -0.07}, "r²SCAN mean Bader charges, e": {"W": 0.89, "C": -1.78}, "r²SCAN chemical potentials, in eV from the pure elements'": {"W-rich": {"W": 0.0, "C": -0.08}, "C-rich": {"W": -0.04, "C": 0.0}}}, "values": {"migration barrier, eV": {"r²SCAN": 3.77, "PBEsol": 3.88, "RPBE": 3.65, "optB86b-vdW": 3.8}, "vacancy's formation energy, eV": {"against pure W": {"r²SCAN": 1.42, "PBEsol": 1.89, "RPBE": 1.39, "optB86b-vdW": 1.73}, "W-rich": {"r²SCAN": 1.42, "PBEsol": 1.87, "RPBE": 1.37, "optB86b-vdW": 1.7}, "C-rich": {"r²SCAN": 1.38, "PBEsol": 1.76, "RPBE": 1.31, "optB86b-vdW": 1.63}}, "activation energy with equilibrium vacancies, eV": {"W-rich": {"r²SCAN": 3.77, "PBEsol": 3.88, "RPBE": 3.65, "optB86b-vdW": 3.8}, "C-rich": {"r²SCAN": 3.77, "PBEsol": 3.88, "RPBE": 3.65, "optB86b-vdW": 3.8}}, "binding energy of the lowest pair, eV": {"r²SCAN": 2.15, "PBEsol": 2.08, "RPBE": 1.95, "optB86b-vdW": 2.14}, "activation energy at a fixed concentration of vacancies, eV": {"r²SCAN": 1.61, "PBEsol": 1.8, "RPBE": 1.71, "optB86b-vdW": 1.66}, "r²SCAN binding energy of a pair 5.17 Å apart, partly with the quicker settings, eV": 0.0, "the path's highest hop that moves the guest": {"in which": "an atom of W moves 2.95 Å and the guest moves 1.1 Å", "its top over the lowest pair, eV": {"r²SCAN": 3.77, "PBEsol": 3.88, "RPBE": 3.65, "optB86b-vdW": 3.8}}, "directions": "That barrier is for travel within the (0 0 1) plane or any equivalent. A vacancy that goes further than 5.3 Å from the guest wasn't tried, and might open more directions at that barrier.", "migration barrier in all three dimensions (an upper bound), eV": {"r²SCAN": 3.91, "PBEsol": 4.05, "RPBE": 3.77, "optB86b-vdW": 3.96}, "agreement": "r²SCAN, PBEsol, RPBE and optB86b-vdW put the migration barrier from 3.65 to 3.88 eV, a spread of 6% of r²SCAN's value."}, "rates": {"about": "Each is log₁₀ of a rate in s⁻¹, as ν exp(−E/kT) with that functional's energy. ν is 3.1 THz, the frequency in a sine-shaped well of the limiting hop's r²SCAN height, length and mass. That leaves out the entropy and the number of equivalent hops, which can add two or more decades, and an error of 0.1 eV is 0.75 decades at 400 °C.", "one pair's passages over the highest saddle": {"100 °C": {"r²SCAN": -38.4, "PBEsol": -39.9, "RPBE": -36.8, "optB86b-vdW": -38.8}, "400 °C": {"r²SCAN": -15.7, "PBEsol": -16.6, "RPBE": -14.9, "optB86b-vdW": -16.0}, "800 °C": {"r²SCAN": -5.2, "PBEsol": -5.7, "RPBE": -4.7, "optB86b-vdW": -5.4}}}, "the lowest form, in r²SCAN": {"form": "The guest lies off the sites, 0.76 Å from the nearest. Empty or shared sites: W (0.8 Å from the guest), C (1.7 Å from the guest), C (1.7 Å from the guest), W (2.2 Å from the guest). An atom of C (3.2 Å from the guest) lies off the sites, 2.03 Å from an atom of W. An atom of C (3.3 Å from the guest) lies off the sites, 2.03 Å from an atom of W.", "guest's nearest atoms' distances, Å": {"W": [2.75, 2.75, 2.88, 2.88, 3.02, 3.02, 3.24, 3.5, 3.5], "C": [2.87, 3.25, 3.25, 3.41]}, "guest's Bader charge, e": -0.16, "guest's Bader volume, Å³": 22.3, "guest's moment, μB": 0.0, "relaxation volume, Å³": 0.5, "atoms around the guest (x y z from it, Å)": "W 2.46 1.06 0.61; W -0.31 2.67 0.61; C -1.17 -2.02 1.67; W 0.63 -2.07 -1.90; W -2.11 -0.49 -1.90; W 2.30 -1.89 0.50; W -2.79 1.05 0.50; W 0.64 1.12 2.97; C 1.45 -0.43 -2.88; C -1.10 1.04 -2.88; C 1.47 2.55 1.70; W -1.98 -0.53 2.83; W 0.53 -1.98 2.83"}, "the highest saddle, in r²SCAN": {"on a hop in which": "an atom of W moves 2.95 Å and the guest moves 1.1 Å", "guest's nearest atoms' distances, Å": {"C": [2.3, 2.36], "W": [2.59, 2.73, 2.82, 2.84, 2.89, 2.92]}, "guest's Bader charge, e": 0.16, "guest's Bader volume, Å³": 17.9, "guest's moment, μB": 0.0, "relaxation volume, Å³": 3.8, "atoms around the guest (x y z from it, Å)": "C 1.66 -0.20 -1.59; C -1.11 -1.84 0.98; W -2.04 1.02 -1.21; W 0.79 1.41 2.20; W 0.69 -1.74 2.10; W 2.51 1.31 -0.27; W -1.86 -0.29 2.19; W -0.09 2.90 -0.28; W 0.66 1.34 -2.61; W 2.52 -1.70 -0.32; W -0.13 -3.29 -0.20; W -2.83 -1.70 -0.22; W 0.82 -1.75 -2.72; C 1.63 2.83 0.92"}, "path": {"about": "Energies here are r²SCAN's with the quicker settings, over form A, which is the lowest with the final ones. These hops can be repeated without end, and each round advances the guest by 2.61 Å along [0 1 0] on average.", "forms": {"A": {"energy, eV": 0.0, "form": "The guest lies off the sites, 0.76 Å from the nearest. Empty or shared sites: W (0.8 Å from the guest), C (1.7 Å from the guest), C (1.7 Å from the guest), W (2.2 Å from the guest). An atom of C (3.2 Å from the guest) lies off the sites, 2.03 Å from an atom of W. An atom of C (3.3 Å from the guest) lies off the sites, 2.03 Å from an atom of W."}, "B": {"energy, eV": 0.75, "form": "The guest is on a site of W, 0.68 Å from its centre. Empty or shared sites: C (1.5 Å from the guest), W (2.5 Å from the guest). An atom of C (3.3 Å from the guest) lies off the sites, 2.05 Å from an atom of W."}, "C": {"energy, eV": 0.47, "form": "The guest lies off the sites, 1.48 Å from the nearest. Empty or shared sites: C (1.5 Å from the guest), C (1.5 Å from the guest), W (1.5 Å from the guest), W (1.5 Å from the guest). An atom of C (2.7 Å from the guest) lies off the sites, 2.05 Å from an atom of W. An atom of C (2.7 Å from the guest) lies off the sites, 2.05 Å from an atom of W."}, "D": {"energy, eV": 1.29, "form": "The guest lies off the sites, 1.09 Å from the nearest. Empty or shared sites: W (1.1 Å from the guest), C (1.5 Å from the guest), W (1.9 Å from the guest), C (2.5 Å from the guest). An atom of C (3.5 Å from the guest) lies off the sites, 2.08 Å from an atom of W. An atom of C (4.1 Å from the guest) lies off the sites, 2.05 Å from an atom of W."}, "E": {"energy, eV": 0.25, "form": "The guest lies off the sites, 1.35 Å from the nearest. Empty or shared sites: C (1.3 Å from the guest), W (1.5 Å from the guest), W (1.6 Å from the guest). An atom of C (3.5 Å from the guest) lies off the sites, 2.08 Å from an atom of W."}, "F": {"energy, eV": 0.77, "form": "The guest is on a site of W, 0.49 Å from its centre. Empty or shared sites: C (1.7 Å from the guest), W (2.7 Å from the guest). An atom of C (3.5 Å from the guest) lies off the sites, 2.04 Å from an atom of W."}, "G": {"energy, eV": 1.89, "form": "The guest is on a site of W, 0.14 Å from its centre. Empty site: W (2.9 Å from the guest)."}, "H": {"energy, eV": 2.36, "form": "The guest lies off the sites, 1.55 Å from the nearest. Empty sites: W (1.6 Å from the guest), W (1.6 Å from the guest)."}}, "hops": [{"from": "A", "to": "B", "in which": "an atom of C moves 2.2 Å", "top, eV": 2.35}, {"from": "B", "to": "C", "in which": "an atom of C moves 2.29 Å and the guest moves 1.06 Å", "top, eV": 3.02}, {"from": "C", "to": "B", "in which": "an atom of C moves 2.29 Å and the guest moves 1.06 Å", "top, eV": 3.02}, {"from": "B", "to": "A", "in which": "an atom of C moves 2.2 Å", "top, eV": 2.35}, {"from": "A", "to": "D", "in which": "an atom of W moves 3.05 Å", "top, eV": 3.26}, {"from": "D", "to": "E", "in which": "an atom of C moves 2.26 Å", "top, eV": 3.31}, {"from": "E", "to": "F", "in which": "an atom of W moves 2.95 Å and the guest moves 1.1 Å", "top, eV": 3.73}, {"from": "F", "to": "G", "in which": "an atom of C moves 2.12 Å", "top, eV": 3.27}, {"from": "G", "to": "H", "in which": "the guest moves 1.48 Å", "top, eV": 2.39}, {"from": "H", "to": "G", "in which": "the guest moves 1.48 Å", "top, eV": 2.39}, {"from": "G", "to": "F", "in which": "an atom of C moves 2.12 Å", "top, eV": 3.27}, {"from": "F", "to": "E", "in which": "an atom of W moves 2.95 Å and the guest moves 1.1 Å", "top, eV": 3.73}, {"from": "E", "to": "D", "in which": "an atom of C moves 2.26 Å", "top, eV": 3.31}, {"from": "D", "to": "A", "in which": "an atom of W moves 3.05 Å", "top, eV": 3.26}]}, "notes_on_the_results": {"doubts": ["The host's atoms are arranged otherwise in the lowest pair than round the lone vacancy. The other methods take r²SCAN's choice for each, which may itself make their binding energies differ."]}, "run_times": ["r²SCAN relaxation of the perfect supercell, in our DFT code (108 atoms): 67 s on 16 vCPUs (AMD EPYC).", "r²SCAN single points at the full cutoff, on the fine mesh with a search for lower electronic states, and on the coarse mesh, in our DFT code, 2 runs (107 to 108 atoms): 390 to 398 s each on 32 vCPUs (AMD EPYC, Intel Xeon).", "single points in PBEsol, RPBE, optB86b-vdW, in our DFT code, 2 runs (107 to 108 atoms): 149 to 164 s each on 8 vCPUs (AMD EPYC).", "relaxations of a reference crystal or molecule in each functional, in our DFT code, 8 runs (1 to 9 atoms): 4 to 70 s each on 8 vCPUs (AMD EPYC).", "a search for forms and paths with the learned potential PET-OMat-S 1.0, which only proposes structures (107 atoms): 1,220 s on 8 vCPUs (AMD EPYC).", "a stretch of the search for the lowest path, which is many r²SCAN relaxations and elastic bands, in our DFT code, 2 runs (107 atoms): 520 to 1,203 s each on one H100.", "a search for forms and paths with the learned potential PET-MAD-S 1.6, which only proposes structures (107 atoms): 2,931 s on 8 vCPUs (Intel Xeon).", "r²SCAN single points at the full cutoff, on the fine mesh with a search for lower electronic states, and on the coarse mesh, in our DFT code, 4 runs (107 to 108 atoms): 28 to 32 s each on one H100.", "single points in PBEsol, RPBE, optB86b-vdW, in our DFT code, 2 runs (107 to 108 atoms): 15 to 20 s each on one H100.", "a search for single sites' forms with the learned potential PET-OMat-S 1.0, which only proposes structures, 2 runs (107 to 108 atoms): 59 to 412 s each on 4 vCPUs (AMD EPYC).", "r²SCAN relaxations of one site, in our DFT code, 2 runs (107 to 108 atoms): 105 to 577 s each on 8 vCPUs (AMD EPYC, AMD EPYC 9755)."]}